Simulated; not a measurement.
{"formula": "HfZrO4", "space_group": "P2_1", "property": "a dopant's or impurity's charge states, levels and formation energy", "of": {"defect": "N on O's site", "site": ["O", "2a", 0.428, 0.1385, 0.3663]}, "series": ["Guests on O's site in HfZrO4 (P2_1)", "N on O's site in different crystals"], "results": {"r²SCAN": {"method": {"name": "r²SCAN supercell at one k-point, searched from several starting structures in PBEsol, corrected for its size, and set against HSE06's band edges, with the energies of the states that are stable or nearly so from a larger supercell of 192 atoms", "program": "VASP 6.6.1 for the supercells and the alignment of the band edges, and our DFT code for the host's permittivities, gap in HSE06 and competing phases, with our own scripts for the search, the relaxations and the size correction", "known_error": "As it's run here, 23 levels of single acceptors were 0.20 eV from measured ones on average, or 48% of their mean depth, and mostly too deep. It gave no value for 1 more, which may be the harder ones. The tests of the method as it's run here weren't blind: the calculation, and our rules for which values count, were refined after results on those cases had been seen, though nothing was fitted to them. With earlier builds and no larger supercell, a blind test missed our pass mark on 15 acceptors, whose depths were 0.20 eV from measured ones on average (75% of the mean depth), and mostly too large. Formation energies were checked only for 8 interstitial 3d metals in Si, and were 0.43 eV (16%) from measured ones on average, and mostly too low.", "formation_energies": "They are VASP's, all raised by 0.04 eV, which is our DFT code's difference from it on single points at a charge of −1, each with its own elements. That is because VASP's PAW files here are lighter. At a charge of +5 the shifted energy still lies about 0.33 eV above our DFT code's."}, "values": {"host_band_gap_in_HSE06_eV": 5.71, "stable_charges": [5, 4, 3, 2, 1, 0, -1], "further_charges_may_be_stable": true, "transition_levels": [{"charges": "+5/+4", "above_valence_band_eV": 0.09, "below_conduction_band_eV": 5.61}, {"charges": "+4/+3", "above_valence_band_eV": 0.89, "below_conduction_band_eV": 4.81}, {"charges": "+3/+2", "above_valence_band_eV": 1.44, "below_conduction_band_eV": 4.27}, {"charges": "+2/+1", "above_valence_band_eV": 1.61, "below_conduction_band_eV": 4.09}, {"charges": "+1/0", "above_valence_band_eV": 1.66, "below_conduction_band_eV": 4.04}, {"charges": "0/-1", "above_valence_band_eV": 2.19, "below_conduction_band_eV": 3.52}], "formation_energy_with_fermi_level_at_valence_band_top_eV": {"+5": -3.47, "+4": -3.38, "+3": -2.49, "+2": -1.05, "+1": 0.56, "0": 2.23, "-1": 4.42}, "formation_energy_with_fermi_level_in_mid_gap_eV": 1.56, "growth_for_these_energies": {"favours_the_defect": "most", "chemical_potentials_from_elements_at_0_K_eV": {"N": -1.03, "O": -4.13}, "in_equilibrium_with": ["the phases into which the crystal would decompose, in its place", "N₂ gas at 1000 K and 1 bar", "solid Hf₃O₃N₂ from our own calculations", "solid HfO₂ from the Materials Project"]}, "unpaired_electrons": {"+5": 0, "+4": 1, "+3": 0, "+2": 1, "+1": 0, "0": 1, "-1": 0}}, "bader_charges": {"method": "Bader's partition of r²SCAN's density in our DFT code, on VASP's structures and spins, in units of e. They are usually much smaller than formal charges.", "by_the_cell's_charge": {"+5": {"guest": 0.37, "nearest_neighbours": [{"element": "O", "count": 2, "mean_charge": -0.71, "in_the_perfect_crystal": -1.35}]}, "+4": {"guest": 0.05, "nearest_neighbours": [{"element": "O", "count": 2, "mean_charge": -0.79, "in_the_perfect_crystal": -1.35}]}, "+3": {"guest": -0.26, "nearest_neighbours": [{"element": "O", "count": 2, "mean_charge": -0.9, "in_the_perfect_crystal": -1.35}]}, "+2": {"guest": -0.51, "nearest_neighbours": [{"element": "O", "count": 1, "mean_charge": -0.87, "in_the_perfect_crystal": -1.36}]}, "+1": {"guest": -1.0, "nearest_neighbours": [{"element": "O", "count": 1, "mean_charge": -0.94, "in_the_perfect_crystal": -1.36}]}, "0": {"guest": -1.27, "nearest_neighbours": [{"element": "Hf", "count": 1, "mean_charge": 2.7, "in_the_perfect_crystal": 2.74}, {"element": "Zr", "count": 2, "mean_charge": 2.65, "in_the_perfect_crystal": 2.69}]}, "−1": {"guest": -1.67, "nearest_neighbours": [{"element": "Hf", "count": 1, "mean_charge": 2.67, "in_the_perfect_crystal": 2.74}, {"element": "Zr", "count": 2, "mean_charge": 2.61, "in_the_perfect_crystal": 2.69}]}}}, "second_code": {"method": "Our DFT code repeated the stable states in r²SCAN as single points on VASP's structures and spins, with its own PAW files and its own energies of the elements. It then searched each for a lower electronic state, with the spin free and the atoms held. The structures, the band edges, any change in a larger supercell and any hydrogen-like estimate are taken from the first calculation, so those aren't checked.", "levels_above_valence_band": {"(+5/+4)": {"VASP_eV": 0.09, "dft_eV": 0.2, "difference_as_percent_of_the_gap": 1.9}, "(+4/+3)": {"VASP_eV": 0.89, "dft_eV": 0.97, "difference_as_percent_of_the_gap": 1.4}, "(+3/+2)": {"VASP_eV": 1.44, "dft_eV": 1.51, "difference_as_percent_of_the_gap": 1.2}, "(+2/+1)": {"VASP_eV": 1.61, "dft_eV": 1.68, "difference_as_percent_of_the_gap": 1.2}, "(+1/0)": {"VASP_eV": 1.66, "dft_eV": 1.66, "difference_as_percent_of_the_gap": -0.1}, "(0/−1)": {"VASP_eV": 2.19, "dft_eV": 2.19, "difference_as_percent_of_the_gap": 0.1}}, "formation_energy_from_the_elements_in_mid_gap": {"VASP_eV": 4.63, "dft_eV": 4.67, "difference_as_percent": 0.8}, "search_by_charge": {"+5": "It found no state more than 0.05 eV lower.", "+4": "It found no state more than 0.05 eV lower.", "+3": "It found no state more than 0.05 eV lower.", "+2": "It found no state more than 0.05 eV lower.", "+1": "It found no state more than 0.05 eV lower.", "0": "It found no state more than 0.05 eV lower.", "−1": "It found no state more than 0.05 eV lower."}}, "g0w0": {"method": "Our DFT code ran G₀W₀ from r²SCAN, without spin–orbit coupling, on the host's own cell, with a k-mesh of 3×3×3, and on the defect's closed shells, with the supercell's 96 sites and one k-point. A closed shell's quasiparticle gives the level with the atoms held, and our own code corrects that for the cell's size, taking its charge as a point. VASP's energy of the relaxation that follows is added where an electron leaves, and subtracted where one arrives. A level that takes several electrons at once is the mean of its steps. These levels weren't converged in the cell's size or checked against measurements, and a d or f level can depend strongly on the functional from which G₀W₀ starts.", "host's_gap_eV": 6.01, "levels": {"(+5/+4)": {"r²SCAN's_level_as_percent_of_HSE06's_gap": 2, "G₀W₀'s_level_above_its_valence_band_eV": 0.09, "as_percent_of_its_gap": 2, "steps": [{"from_charge": 5, "to_charge": 4, "G₀W₀'s_level_with_the_atoms_held_eV": 2.06, "change_in_a_larger_supercell_eV": -0.24}]}, "(+4/+3)": {"r²SCAN's_level_as_percent_of_HSE06's_gap": 16, "G₀W₀'s_level_above_its_valence_band_eV": 0.64, "as_percent_of_its_gap": 11, "steps": [{"from_charge": 3, "to_charge": 4, "G₀W₀'s_level_with_the_atoms_held_eV": -0.1, "change_in_a_larger_supercell_eV": -0.13}]}, "(+3/+2)": {"r²SCAN's_level_as_percent_of_HSE06's_gap": 25, "G₀W₀'s_level_above_its_valence_band_eV": 1.7, "as_percent_of_its_gap": 28, "steps": [{"from_charge": 3, "to_charge": 2, "G₀W₀'s_level_with_the_atoms_held_eV": 5.2, "change_in_a_larger_supercell_eV": -0.07}]}, "(+2/+1)": {"r²SCAN's_level_as_percent_of_HSE06's_gap": 28, "G₀W₀'s_level_above_its_valence_band_eV": 1.57, "as_percent_of_its_gap": 26, "steps": [{"from_charge": 1, "to_charge": 2, "G₀W₀'s_level_with_the_atoms_held_eV": 0.48, "r²SCAN's_relaxation_energy_eV": 1.06, "change_in_a_larger_supercell_eV": 0.03}]}, "(+1/0)": {"r²SCAN's_level_as_percent_of_HSE06's_gap": 29, "G₀W₀'s_level_above_its_valence_band_eV": 2.01, "as_percent_of_its_gap": 33, "steps": [{"from_charge": 1, "to_charge": 0, "G₀W₀'s_level_with_the_atoms_held_eV": 5.61, "r²SCAN's_relaxation_energy_eV": 3.62, "change_in_a_larger_supercell_eV": 0.02}]}, "(0/−1)": {"r²SCAN's_level_as_percent_of_HSE06's_gap": 38, "G₀W₀'s_level_above_its_valence_band_eV": 2.22, "as_percent_of_its_gap": 37, "steps": [{"from_charge": -1, "to_charge": 0, "G₀W₀'s_level_with_the_atoms_held_eV": 1.17, "r²SCAN's_relaxation_energy_eV": 1.06, "change_in_a_larger_supercell_eV": -0.01}]}}}}, "HSE06": {"method": {"name": "HSE06 supercell at one k-point, with the atoms relaxed from where r²SCAN left them after a search in PBEsol, and corrected for its size, with r²SCAN's changes of energy in a larger supercell of 192 atoms", "program": "Our DFT code, after the semilocal runs in VASP 6.6.1, with our own scripts for the search, the relaxations and the size correction", "known_error": "As it's run here, 22 levels of single acceptors were 0.12 eV from measured ones on average, or 29% of their mean depth. It gave no value for 2 more, which may be the harder ones. The tests of the method as it's run here weren't blind: the calculation, and our rules for which values count, were refined after results on those cases had been seen, though nothing was fitted to them."}, "values": {"host_band_gap_eV": 5.74, "stable_charges": [5, 4, 3, 2, 1, 0, -1], "further_charges_may_be_stable": true, "transition_levels": [{"charges": "+5/+4", "above_valence_band_eV": 0.15, "below_conduction_band_eV": 5.58}, {"charges": "+4/+3", "above_valence_band_eV": 0.95, "below_conduction_band_eV": 4.78}, {"charges": "+3/+2", "above_valence_band_eV": 1.71, "below_conduction_band_eV": 4.03}, {"charges": "+2/+1", "above_valence_band_eV": 1.75, "below_conduction_band_eV": 3.98}, {"charges": "+1/0", "above_valence_band_eV": 1.92, "below_conduction_band_eV": 3.82}, {"charges": "0/-1", "above_valence_band_eV": 2.2, "below_conduction_band_eV": 3.54}], "capture_of_a_carrier": {"charge_before": 0, "captures": "electron", "zero_phonon_line_eV": 3.54, "relaxation_energy_eV": 1.21, "mean_phonon_energy_meV": 54, "huang_rhys_factor": 22.2, "classical_barrier_to_nonradiative_capture_eV": 1.12, "emission_peak_if_radiative_eV": 2.33, "emission_width_at_300_K_eV": 0.68}}}, "DD-RSH-CAM": {"method": {"name": "DD-RSH-CAM supercell at one k-point, with the atoms relaxed from where r²SCAN left them after a search in PBEsol, and corrected for its size, with r²SCAN's changes of energy in a larger supercell of 192 atoms", "program": "Our DFT code, after the semilocal runs in VASP 6.6.1, with our own scripts for the search, the relaxations and the size correction", "known_error": "As it's run here, 20 levels of single acceptors were 0.53 eV from measured ones on average, or 122% of their mean depth, and mostly too deep. We count that as a miss. It gave no value for 4 more, which may be the harder ones. The tests of the method as it's run here weren't blind: the calculation, and our rules for which values count, were refined after results on those cases had been seen, though nothing was fitted to them."}, "values": {"host_band_gap_eV": 6.72, "stable_charges": [5, 4, 3, 2, 1, 0, -1], "further_charges_may_be_stable": true, "transition_levels": [{"charges": "+5/+4", "above_valence_band_eV": 0.75, "below_conduction_band_eV": 5.97}, {"charges": "+4/+3", "above_valence_band_eV": 1.68, "below_conduction_band_eV": 5.04}, {"charges": "+3/+2", "above_valence_band_eV": 2.32, "below_conduction_band_eV": 4.4}, {"charges": "+2/+1", "above_valence_band_eV": 2.47, "below_conduction_band_eV": 4.25}, {"charges": "+1/0", "above_valence_band_eV": 2.55, "below_conduction_band_eV": 4.17}, {"charges": "0/-1", "above_valence_band_eV": 2.92, "below_conduction_band_eV": 3.8}], "capture_of_a_carrier": {"charge_before": 0, "captures": "electron", "zero_phonon_line_eV": 3.8, "relaxation_energy_eV": 1.28, "mean_phonon_energy_meV": 55, "huang_rhys_factor": 23.1, "classical_barrier_to_nonradiative_capture_eV": 1.24, "emission_peak_if_radiative_eV": 2.52, "emission_width_at_300_K_eV": 0.7}}}}, "formation_energy_from_the_elements_in_mid_gap": {"about": "The guest comes from its element at 0 K, and any atom that it replaces returns to its own, so no compound limits their chemical potentials. The Fermi level is in the middle of HSE06's gap, and each method has its own lowest charge there. The elements have r²SCAN's structures and magnetic orders in each method, but for weak moments and moves worth under 0.05 eV, and any change that r²SCAN found in a larger supercell is added in each. Unless it's noted otherwise, the r²SCAN and rev-vdW-DF2 values are VASP's, shifted by our DFT code's difference from it on single points in r²SCAN. The HSE06 value comes from the same code and supercells as its levels, with no dispersion forces. The rev-vdW-DF2 value comes from single points in VASP on r²SCAN's structures and spins, at each charge within 0.5 eV of the lowest in r²SCAN. HSE06's and rev-vdW-DF2's formation energies haven't been checked against measurements.", "r²SCAN": {"program": "VASP, shifted towards our DFT code", "charge": -1, "energy_eV": 4.67}, "HSE06": {"program": "our DFT code", "charge": -1, "energy_eV": 4.71, "by_charge_with_fermi_level_at_valence_band_top_eV": {"+5": -1.11, "+4": -0.95, "+3": 0.0, "+2": 1.71, "+1": 3.46, "0": 5.38, "−1": 7.57}}, "rev-vdW-DF2": {"program": "VASP, shifted towards our DFT code", "charge": -1, "energy_eV": 4.52}, "agreement": {"on_the_sign": "they agree", "spread_eV": 0.19, "spread_as_percent_of_the_mean_size": 4}}, "explaining_quantities": {"about": "These are for the first supercell, and the charges that came out stable, except those whose energy is only an estimate. Each functional relaxes from the last one's structure, and stops once it's predicted to gain under 8 meV more (16 in r²SCAN, after its first step), so distances may be a few hundredths of an Å off its own minimum, or still the last one's. One k-point can split bonds that should be equal, by as much as 6% for a soft centre in a narrow gap, and so a splitting of that size doesn't show a real distortion. A guest's move off its site may be false too. Orbitals are Kohn–Sham ones at the supercell's one k-point, which misses the band edges, and count from that functional's own valence-band top with no correction for the cell's charge, so they aren't transition levels. The nearest atoms needn't all be bonded.", "host_band_edges_on_r²SCAN's_structure_with_the_mean_potentials_aligned": {"r²SCAN": {"valence_band_top_eV": 0.0, "conduction_band_bottom_eV": 4.57}, "HSE06": {"valence_band_top_eV": -0.73, "conduction_band_bottom_eV": 4.98}}, "host_static_permittivity_in_r²SCAN_principal_values": [20.5, 24.6, 25.8], "r²SCAN": {"moments_and_shares": "within VASP's atomic spheres", "nearest_atoms_of_the_replaced_atom_Å": {"Zr": [2.04, 2.15], "Hf": [2.13], "O": [2.53]}, "by_charge": {"+5": {"nearest_atoms_Å": {"O": [1.3, 2.07], "Zr": [2.23]}, "guest_off_its_site_Å": 1.88, "largest_move_of_a_host_atom_Å": 0.48, "the_cell's_moment_μB": 0, "highest_filled_orbital": {"eV": -0.13, "percent_on_the_guest": 0}, "lowest_empty_orbital": {"percent_on_the_guest": 43}}, "+4": {"nearest_atoms_Å": {"O": [1.37], "Zr": [2.28, 2.33]}, "guest_off_its_site_Å": 1.58, "largest_move_of_a_host_atom_Å": 0.52, "the_cell's_moment_μB": 1, "moment_on_the_guest_μB": 0.38, "highest_filled_orbital": {"eV": -0.09, "percent_on_the_guest": 18}, "lowest_empty_orbital": {"percent_on_the_guest": 38}}, "+3": {"no_atom_moved_in_this_functional": true, "nearest_atoms_Å": {"O": [1.46], "Zr": [2.17, 2.21]}, "guest_off_its_site_Å": 1.48, "largest_move_of_a_host_atom_Å": 0.38, "the_cell's_moment_μB": 0, "highest_filled_orbital": {"eV": 0.37, "percent_on_the_guest": 34}, "lowest_empty_orbital": {"eV": 4.17, "percent_on_the_guest": 6}}, "+2": {"no_atom_moved_in_this_functional": true, "nearest_atoms_Å": {"O": [1.39, 2.49], "Zr": [2.1, 2.2]}, "guest_off_its_site_Å": 1.01, "largest_move_of_a_host_atom_Å": 0.37, "the_cell's_moment_μB": 1, "moment_on_the_guest_μB": 0.52, "highest_filled_orbital": {"eV": 0.08, "percent_on_the_guest": 32}, "lowest_empty_orbital": {"eV": 2.09, "percent_on_the_guest": 51}}, "+1": {"no_atom_moved_in_this_functional": true, "nearest_atoms_Å": {"O": [1.51], "Zr": [2.16, 2.27], "Hf": [2.2]}, "guest_off_its_site_Å": 0.41, "largest_move_of_a_host_atom_Å": 0.84, "the_cell's_moment_μB": 0, "highest_filled_orbital": {"eV": 0.61, "percent_on_the_guest": 40}, "lowest_empty_orbital": {"eV": 4.27, "percent_on_the_guest": 7}}, "0": {"no_atom_moved_in_this_functional": true, "nearest_atoms_Å": {"Zr": [2.1, 2.19], "Hf": [2.17], "O": [2.58]}, "guest_off_its_site_Å": 0.04, "largest_move_of_a_host_atom_Å": 0.07, "the_cell's_moment_μB": 1, "moment_on_the_guest_μB": 0.54, "highest_filled_orbital": {"eV": 0.22, "percent_on_the_guest": 32}, "lowest_empty_orbital": {"eV": 2.09, "percent_on_the_guest": 51}}, "-1": {"no_atom_moved_in_this_functional": true, "nearest_atoms_Å": {"Zr": [2.0, 2.08], "Hf": [2.07], "O": [2.58]}, "guest_off_its_site_Å": 0.02, "largest_move_of_a_host_atom_Å": 0.07, "the_cell's_moment_μB": 0, "highest_filled_orbital": {"eV": 0.84, "percent_on_the_guest": 48}, "lowest_empty_orbital": {"eV": 4.61, "percent_on_the_guest": 0}}}}, "HSE06": {"moments_and_shares": "Hirshfeld's and Voronoi's, in our DFT code", "nearest_atoms_of_the_replaced_atom_Å": {"Zr": [2.04, 2.15], "Hf": [2.14], "O": [2.53]}, "by_charge": {"+5": {"nearest_atoms_Å": {"O": [1.27, 2.04], "Zr": [2.23]}, "guest_off_its_site_Å": 1.9, "largest_move_of_a_host_atom_Å": 0.49, "the_cell's_moment_μB": 0, "highest_filled_orbital": {"eV": -0.13, "percent_on_the_guest": 0}, "lowest_empty_orbital": {"eV": 2.63, "percent_on_the_guest": 44}}, "+4": {"nearest_atoms_Å": {"O": [1.35], "Zr": [2.28, 2.34]}, "guest_off_its_site_Å": 1.57, "largest_move_of_a_host_atom_Å": 0.53, "the_cell's_moment_μB": 1, "moment_on_the_guest_μB": 0.45, "highest_filled_orbital": {"eV": -0.08, "percent_on_the_guest": 23}, "lowest_empty_orbital": {"eV": 2.63, "percent_on_the_guest": 42}}, "+3": {"nearest_atoms_Å": {"O": [1.45], "Zr": [2.17, 2.2]}, "guest_off_its_site_Å": 1.46, "largest_move_of_a_host_atom_Å": 0.4, "the_cell's_moment_μB": 0, "highest_filled_orbital": {"eV": 0.45, "percent_on_the_guest": 39}, "lowest_empty_orbital": {"eV": 5.43, "percent_on_the_guest": 10}}, "+2": {"nearest_atoms_Å": {"O": [1.38, 2.5], "Zr": [2.1, 2.21]}, "guest_off_its_site_Å": 1.01, "largest_move_of_a_host_atom_Å": 0.38, "the_cell's_moment_μB": 1, "moment_on_the_guest_μB": 0.66, "highest_filled_orbital": {"eV": 0.2, "percent_on_the_guest": 40}, "lowest_empty_orbital": {"eV": 3.42, "percent_on_the_guest": 57}}, "+1": {"nearest_atoms_Å": {"O": [1.52], "Zr": [2.15, 2.26], "Hf": [2.2]}, "guest_off_its_site_Å": 0.4, "largest_move_of_a_host_atom_Å": 0.85, "the_cell's_moment_μB": 0, "highest_filled_orbital": {"eV": 0.63, "percent_on_the_guest": 48}, "lowest_empty_orbital": {"eV": 5.5, "percent_on_the_guest": 11}}, "0": {"nearest_atoms_Å": {"Zr": [2.11, 2.19], "Hf": [2.18], "O": [2.58]}, "guest_off_its_site_Å": 0.03, "largest_move_of_a_host_atom_Å": 0.09, "the_cell's_moment_μB": 1, "moment_on_the_guest_μB": 0.72, "highest_filled_orbital": {"eV": 0.37, "percent_on_the_guest": 45}, "lowest_empty_orbital": {"eV": 3.36, "percent_on_the_guest": 60}}, "-1": {"nearest_atoms_Å": {"Zr": [1.99, 2.06], "Hf": [2.08], "O": [2.58]}, "guest_off_its_site_Å": 0.02, "largest_move_of_a_host_atom_Å": 0.09, "the_cell's_moment_μB": 0, "highest_filled_orbital": {"eV": 0.97, "percent_on_the_guest": 58}, "lowest_empty_orbital": {"eV": 5.79, "percent_on_the_guest": 1}}}}, "DD-RSH-CAM": {"moments_and_shares": "Hirshfeld's and Voronoi's, in our DFT code", "nearest_atoms_of_the_replaced_atom_Å": {"Zr": [2.03, 2.13], "Hf": [2.15], "O": [2.52]}, "by_charge": {"+5": {"nearest_atoms_Å": {"O": [1.24, 2.18], "Zr": [2.25]}, "guest_off_its_site_Å": 1.85, "largest_move_of_a_host_atom_Å": 0.55, "the_cell's_moment_μB": 0, "highest_filled_orbital": {"eV": -0.13, "percent_on_the_guest": 0}, "lowest_empty_orbital": {"eV": 3.62, "percent_on_the_guest": 45}}, "+4": {"nearest_atoms_Å": {"Zr": [2.29, 2.35]}, "guest_off_its_site_Å": 1.6, "largest_move_of_a_host_atom_Å": 0.56, "the_cell's_moment_μB": 1, "moment_on_the_guest_μB": 0.49, "highest_filled_orbital": {"eV": -0.09, "percent_on_the_guest": 21}, "lowest_empty_orbital": {"eV": 3.89, "percent_on_the_guest": 43}}, "+3": {"nearest_atoms_Å": {"Zr": [2.17, 2.2]}, "guest_off_its_site_Å": 1.47, "largest_move_of_a_host_atom_Å": 0.43, "the_cell's_moment_μB": 0, "highest_filled_orbital": {"eV": 0.62, "percent_on_the_guest": 42}, "lowest_empty_orbital": {"eV": 6.43, "percent_on_the_guest": 10}}, "+2": {"nearest_atoms_Å": {"O": [1.37, 2.5], "Zr": [2.1, 2.2]}, "guest_off_its_site_Å": 1.03, "largest_move_of_a_host_atom_Å": 0.36, "the_cell's_moment_μB": 1, "moment_on_the_guest_μB": 0.69, "highest_filled_orbital": {"eV": 0.31, "percent_on_the_guest": 42}, "lowest_empty_orbital": {"eV": 4.59, "percent_on_the_guest": 56}}, "+1": {"nearest_atoms_Å": {"O": [1.5], "Zr": [2.15, 2.24], "Hf": [2.22]}, "guest_off_its_site_Å": 0.36, "largest_move_of_a_host_atom_Å": 0.89, "the_cell's_moment_μB": 0, "highest_filled_orbital": {"eV": 0.77, "percent_on_the_guest": 51}, "lowest_empty_orbital": {"eV": 6.53, "percent_on_the_guest": 9}}, "0": {"nearest_atoms_Å": {"Zr": [2.11, 2.18], "Hf": [2.2], "O": [2.58]}, "guest_off_its_site_Å": 0.02, "largest_move_of_a_host_atom_Å": 0.09, "the_cell's_moment_μB": 1, "moment_on_the_guest_μB": 0.74, "highest_filled_orbital": {"eV": 0.53, "percent_on_the_guest": 50}, "lowest_empty_orbital": {"eV": 4.52, "percent_on_the_guest": 58}}, "-1": {"nearest_atoms_Å": {"Zr": [1.99, 2.05], "Hf": [2.09], "O": [2.58]}, "guest_off_its_site_Å": 0.03, "largest_move_of_a_host_atom_Å": 0.08, "the_cell's_moment_μB": 0, "highest_filled_orbital": {"eV": 1.2, "percent_on_the_guest": 60}, "lowest_empty_orbital": {"eV": 6.78, "percent_on_the_guest": 1}}}}}, "structure": {"host": {"relaxed_in": "r²SCAN", "relaxed_by": "our DFT code", "cell": {"a": 5.051, "b": 5.078, "c": 5.266, "beta": 90.03}, "sites": [["Hf", "2a", 0.2324, 0, 0.032], ["Zr", "2a", 0.234, 0.501, 0.4687], ["O", "2a", 0.0368, 0.2497, 0.7328], ["O", "2a", 0.0386, 0.7501, 0.7708], ["O", "2a", 0.428, 0.1385, 0.3663], ["O", "2a", 0.4337, 0.6431, 0.1328]], "starting_structure": "an ordered model of a disordered alloy, made by putting other elements into a structure from the Materials Project or the Crystallography Open Database and relaxing it with the learned potential PET-OMat"}, "defect_in_r²SCAN": {"supercell_vectors_Å": [[-0.005, 0.0, 10.532], [10.099, 0.0, 5.265], [-0.002, 10.155, 5.266]], "the_16_nearest_atoms_from_the_guest_by_charge_Å": {"+5": [["O", -0.08, -0.65, 1.11], ["O", -0.55, -0.62, -1.0], ["O", 2.02, -0.23, -0.41], ["Zr", 1.45, 1.23, 1.18], ["Zr", -1.99, -1.71, 0.71], ["Hf", -1.82, 1.11, -1.92], ["Hf", 1.21, -1.6, -2.12], ["O", -0.03, 1.8, -2.38], ["O", -2.96, -0.22, -0.5], ["O", 0.05, 1.77, 2.56], ["O", 1.97, 2.36, -0.5], ["O", 2.37, -0.21, 2.29], ["O", -0.72, -3.25, 0.08], ["O", -2.57, -0.28, 2.25], ["O", 2.01, -2.78, -0.62], ["O", -2.73, 2.32, -0.57]], "+4": [["O", 0.27, 1.31, 0.11], ["O", 0.14, -0.57, 1.23], ["Zr", 1.55, -1.6, -0.48], ["Zr", -1.74, 1.28, -0.87], ["O", -2.46, -0.13, 0.6], ["O", 2.61, -0.15, 0.71], ["Hf", 1.4, 1.2, 2.07], ["O", 2.15, -0.19, -2.03], ["O", -0.48, 1.82, -2.45], ["Hf", -1.59, -1.47, 2.27], ["O", 0.28, -3.13, 0.13], ["O", -0.37, 1.92, 2.7], ["O", -2.64, -0.15, -2.05], ["O", -2.39, 2.44, 0.76], ["O", 2.48, 2.43, 0.81], ["O", -2.42, -2.69, 0.81]], "+3": [["O", 0.18, 1.39, 0.27], ["O", 0.04, -0.62, 1.32], ["Zr", 1.45, -1.59, -0.27], ["Zr", -1.75, 1.21, -0.61], ["O", -2.55, -0.18, 0.8], ["O", 2.59, -0.19, 0.88], ["Hf", 1.29, 1.12, 2.19], ["O", 2.13, -0.23, -1.87], ["O", -0.54, 1.78, -2.3], ["O", 0.22, -3.22, 0.28], ["Hf", -1.64, -1.49, 2.41], ["O", -2.69, -0.21, -1.87], ["O", -0.45, 1.86, 2.88], ["O", 2.45, 2.37, 0.99], ["O", 2.14, 2.34, -1.66], ["O", -2.49, 2.39, 0.97]], "+2": [["O", 0.3, -0.16, 1.35], ["Zr", 1.79, -1.09, -0.14], ["Zr", -1.24, 1.79, -0.33], ["O", -2.24, 0.4, 1.02], ["O", 0.5, 2.43, 0.54], ["O", -2.33, 0.36, -1.67], ["O", 0.6, -2.79, 0.44], ["O", 2.46, 0.31, -1.71], ["O", 2.85, 0.36, 1.01], ["Hf", -1.33, -0.94, 2.61], ["O", -0.16, 2.35, -2.12], ["Hf", 1.58, 1.72, 2.24], ["O", -2.14, -2.17, 1.15], ["Hf", -1.25, -0.98, -2.86], ["O", -0.06, -2.53, -2.11], ["O", 0.44, -0.14, -3.54]], "+1": [["O", 0.36, 0.07, -1.47], ["Zr", 1.59, -0.8, 1.22], ["Hf", -1.42, -0.91, -1.41], ["Zr", -1.16, 1.76, 0.84], ["O", -2.62, 0.46, -0.35], ["O", 2.61, 0.5, -0.38], ["O", -0.12, 2.61, -0.83], ["O", -0.23, -2.68, -0.91], ["O", 0.45, -0.04, 2.88], ["Hf", 1.57, 1.83, -1.65], ["O", 0.51, 2.48, 1.78], ["O", -2.16, 0.45, 2.25], ["O", 0.53, -2.62, 1.75], ["O", 2.49, -2.08, -0.22], ["O", -2.59, -2.09, -0.15], ["Zr", -1.16, -3.36, 0.88]], "0": [["Zr", 1.75, -0.72, 0.91], ["Hf", -1.05, -0.72, -1.75], ["Zr", -1.0, 1.87, 0.55], ["O", -2.42, 0.56, -0.71], ["O", 0.66, 0.02, -2.56], ["O", 0.68, 0.01, 2.67], ["O", 2.67, 0.55, -0.7], ["O", -1.98, 0.56, 1.94], ["O", 0.02, 2.57, -1.21], ["O", -0.02, -2.57, -1.24], ["O", 0.72, -2.56, 1.43], ["O", 0.7, 2.56, 1.46], ["O", -2.37, -1.98, -0.51], ["Hf", 1.7, 1.83, -2.06], ["O", 2.69, -1.99, -0.51], ["Zr", -0.99, -3.24, 0.55]], "-1": [["Zr", 1.67, -0.69, 0.86], ["Hf", -0.96, -0.7, -1.7], ["Zr", -0.92, 1.78, 0.53], ["O", -2.42, 0.56, -0.71], ["O", 0.7, 0.02, -2.64], ["O", 0.71, 0.03, 2.7], ["O", 0.03, -2.56, -1.24], ["O", -1.99, 0.57, 1.98], ["O", 0.06, 2.62, -1.22], ["O", 2.75, 0.57, -0.73], ["O", 0.74, 2.56, 1.45], ["O", 0.76, -2.58, 1.43], ["O", -2.35, -1.98, -0.52], ["Hf", 1.71, 1.81, -2.06], ["O", 2.71, -1.98, -0.52], ["Zr", -0.96, -3.22, 0.55]]}}}, "notes": {"on all the methods": ["Charges from +5 to −1 were calculated, in a supercell of 96 atoms whose images lie 10.5 Å apart. There, at one mean-value k-point, away from Γ, VASP relaxed 242 defect structures with PBEsol, and then, with r²SCAN, the best at each charge that the defect held. A relaxation stops, often at its first step in the second functional, once it is predicted to gain under 4 meV more in the first or 8 meV in the second (16 after its first step), and that gain is counted. One that runs out of steps may have up to 50 meV left. The size correction (after Kumagai and Oba) uses a static permittivity of 20 to 26 by axis. Of the structures in PBEsol, 68 began from random distortions on the reported site, at charges of +5, +4, +3, +2, +1, 0 and −1, and 13 of these came to no usable end. Where PBEsol left other forms near the best there, the lowest few were relaxed in r²SCAN too. Last, 14 in PBEsol began from the best structure of a nearby charge. That stage found no clearly lower state that is counted. Since the first supercell's size can decide between close structures, five more of them, at charges of +5 and +4, were relaxed in r²SCAN in a larger one too. No clearly lower state came of that. Each of three sites of O had its own search through the charges. The numbers here are for the site O3, on which the defect costs least in r²SCAN, to within 0.05 eV, at a charge of 0. Of the four sites that O has, only three were calculated.", "The levels on the other sites are only for information, and are from r²SCAN's energies in the first supercell, counted from HSE06's valence-band top. On O1 it costs 0.33 eV less in mid-gap, and has (+5/+4) at 1.09 eV; (+4/+3) at 1.21 eV; (+3/−1) at 1.61 eV. On O2 it costs 0.31 eV less in mid-gap, and has (+5/+4) at 1.11 eV; (+4/+3) at 1.19 eV; (+3/−1) at 1.61 eV.", "No charge more positive than +5 was calculated, though it may reach one, so a level may be missing, and the formation energy too high.", "Only the nearest neighbours are listed, so longer bonds may be left out.", "An element's sites are numbered in the order in which the structure lists them.", "Every value leaves out spin–orbit coupling, which in r²SCAN narrows the host's gap by 0.03 eV (1%).", "The host was relaxed with its symmetry kept. On a coarser k-mesh that both codes took, VASP's gap with the supercell's PAW files differs from our DFT code's in HSE06 by −0.027 eV (−0.5%), and in DD-RSH-CAM by −0.045 eV (−0.7%). The conduction-band bottom is set by our DFT code's gap, so depths below it from VASP's cells would change by as much against VASP's own.", "DD-RSH-CAM's share of exact exchange comes from the electronic permittivity in r²SCAN, and wasn't made self-consistent. Fitted to the screening in the random-phase approximation on r²SCAN's bands, its inverse range is 1.51 Å⁻¹.", "The search can still miss a lower structure. In 91 settled defects of a random sample, twelve further random starting structures at each charge that they held lowered the least energy at some Fermi level by over 0.1 eV in 11, in r²SCAN's first supercell. The median of those falls was 0.4 eV (17% of the gap), and the largest 1.9 eV. Counting unstable charges too, 27 of 424 states fell by over 0.1 eV. This record's values include no such further random structures.", "To scale any error here, 0.1 eV is 1.8% of this crystal's gap in HSE06. The tests and other runs of ours that the methods' notes cite mostly used earlier builds of the programs."], "on r²SCAN": ["Aligned by the mean electrostatic potential, HSE06's valence-band top lies 0.73 eV below r²SCAN's, and its conduction-band bottom 0.41 eV above r²SCAN's, whose gap is 4.57 eV with the supercell's settings. Unless it is said below, a deep level stays put while those edges move, so its depth changes by that edge's shift.", "With r²SCAN, VASP also relaxed the states that are stable or nearly so in a larger supercell, of 192 atoms whose images lie 14.3 Å apart, and corrected them likewise. That changed their energies by +0.40 eV at +5, +0.15 eV at +4, +0.02 eV at +3, −0.04 eV at +2, −0.02 eV at +1, 0.00 eV at 0 and 0.00 eV at −1. The results include those changes, while the structures and the relaxation that follows a capture are the first cell's. Any other charge takes the change of the nearest one that was repeated. Counting from the valence-band top, the first cell alone gave (+5/+4) at 0.33 eV; (+4/+3) at 1.03 eV; (+3/+2) at 1.51 eV; (+2/+1) at 1.58 eV; (+1/0) at 1.65 eV; (0/−1) at 2.19 eV. A still larger cell might move (+5/+4) and (+4/+3) by up to as much again, either way.", "At a charge of −1, it has 2 Zr at 2.00 to 2.08 Å and 1 Hf at 2.07 Å, where O had 2 Zr at 2.04 to 2.15 Å and 1 Hf at 2.14 Å. At a charge of 0, with one unpaired electron and 69% of the atoms' spin on one N, it has 2 Zr at 2.10 to 2.19 Å and 1 Hf at 2.17 Å, where O had 2 Zr at 2.04 to 2.15 Å and 1 Hf at 2.14 Å. At a charge of +1, it has 1 O at 1.51 Å, 2 Zr at 2.16 to 2.27 Å and 1 Hf at 2.20 Å, where O had 2 Zr at 2.04 to 2.15 Å and 1 Hf at 2.14 Å, and lies 0.4 Å off the site, and one O atom has moved 0.8 Å towards the defect's site. At a charge of +2, with one unpaired electron and 67% of the atoms' spin on one N, it has 1 O at 1.39 Å and 2 Zr at 2.10 to 2.20 Å, where O had 2 Zr at 2.04 to 2.15 Å and 1 Hf at 2.14 Å (of which 1 Hf is now 3.28 Å away), and lies 1.0 Å off the site.", "These energies put the crystal 19 meV per atom above its competing phases of other formulas, which is within the functional's error, so it is taken as level with them, which narrows the chemical potentials' range or fixes them.", "Of that relaxation, 0.32 eV is the correction for the cell's size, mostly for the ions' polarisation beyond it. The motion and its forces are only those within the cell. By the forces that set off that motion, the phonons' mean energy is 54 meV, and so the Huang–Rhys factor is 19. That makes the band 0.56 eV wide at half its height in the cold, and 0.64 eV at 300 K. The two states' parabolas cross 1.4 eV up, which is the classical barrier to capture without light. Any error in HSE06's gap passes into these energies. Stiff modes rule the phonons' mean energy, so the Huang–Rhys factor is a lower bound. The electron is taken from its band's edge, though by this method it first traps itself in this crystal, by 0.38 eV, which would lower the zero-phonon line by as much. In our tests of an earlier version of this method in GaN, emission peaks were 0.15 to 0.9 eV too low, or 4 to 26% of its gap.", "That near the valence-band top, and at so high a charge, (+5/+4) may not lie in the gap at all, given the error of the correction for the cell's size. At a charge of +5 the correction for the cell's size is 1.9 eV. It takes the charge as a point, and hasn't been tested here at so high a charge, so what rests on that state is less sure than usual.", "N₂ and O₂ are taken as no richer than at 1000 K and 1 bar, and all else is at 0 K.", "The size correction reaches 1.9 eV in the first supercell, so the energy at a charge of +5 is less sure. The level (+5/+4) lies inside r²SCAN's own valence band, and would leave the gap if it moved with that edge to HSE06's. By this method, the last hole at a charge of +5 is bound hardly more deeply, if at all, than one that traps itself in the perfect crystal, which gains 0.58 eV with its self-interaction avoided. So it may belong or pass to the host, and that charge may not be stable. The charges +2 and +1 are stable by 0.08 eV at most, which is within this method's error, so they may not all be stable. Its structure at a charge of +5 and +4 isn't described here, and may differ by bonds that are broken or made. HSE06 often makes so wide a gap too narrow, by a few tenths of an eV or, in the widest, by over 2 eV, so levels may lie further from one edge or both than is given, and one just inside the true gap may be missed. The edges' error also passes into the formation energies of charged states, and of those with a shallow or localised carrier.", "The chemical potentials rest on energies at 0 K in r²SCAN, by our DFT code, of the elements, the host and any competing phases, each relaxed within its symmetry and searched for lower magnetic states in small cells. Those phases were picked from lists of known and predicted crystals by earlier calculations and learned potentials' estimates, so one may have been missed. Unmeasured cells that seem to be only the host with a little of the guest weren't counted.", "The potentials depend on a compound of which our lists have no measured structure. If it isn't really so stable, the defect would usually cost less."], "on HSE06": ["Our DFT code then relaxed the perfect cell and seven of the defect's structures in HSE06, on the same lattice. The perfect cell's atoms moved by up to 0.02 Å, which gained 0.13 eV, and the defect's structures were given the same moves beforehand. The valence-band top and the gap of 5.74 eV are HSE06's by our DFT code for the crystal's own cell, whose atoms were relaxed likewise, but on a k-mesh and with its symmetry kept. That widened the gap by 0.03 eV.", "At each structure's end our DFT code searched for a lower electronic state, with the net spin free. The atoms were held in that search, so it can miss a state that is lower only once they have moved. For the states that count it found none more than 0.03 eV lower.", "With r²SCAN, VASP also relaxed the states that are stable or nearly so in a larger supercell, of 192 atoms whose images lie 14.3 Å apart, and corrected them likewise. That changed their energies by +0.40 eV at +5, +0.15 eV at +4, +0.02 eV at +3, −0.04 eV at +2, −0.02 eV at +1, 0.00 eV at 0 and 0.00 eV at −1. HSE06 wasn't run in that cell, and its energies at those charges are given the same changes. A still larger cell might move a level by up to as much again, either way. Any other charge takes the change of the nearest one that was repeated.", "As the Fermi level rises through the gap, the defect's charge goes from +5 to +4, then +3, then +2, then +1, then 0, then −1. (+5/+4) lies 0.15 eV above the valence-band top and 5.58 eV below the conduction-band bottom. (+4/+3) lies 0.95 eV above the valence-band top and 4.78 eV below the conduction-band bottom. (+3/+2) lies 1.71 eV above the valence-band top and 4.03 eV below the conduction-band bottom. (+2/+1) lies 1.75 eV above the valence-band top and 3.98 eV below the conduction-band bottom. (+1/0) lies 1.92 eV above the valence-band top and 3.82 eV below the conduction-band bottom. (0/−1) lies 2.20 eV above the valence-band top and 3.54 eV below the conduction-band bottom.", "At a charge of −1, it has 2 Zr at 1.99 to 2.06 Å and 1 Hf at 2.08 Å, where O had 2 Zr at 2.03 to 2.15 Å and 1 Hf at 2.15 Å. At a charge of 0, with one unpaired electron and 72% of the atoms' spin on one N, it has 2 Zr at 2.11 to 2.19 Å and 1 Hf at 2.18 Å, where O had 2 Zr at 2.03 to 2.15 Å and 1 Hf at 2.15 Å. At a charge of +1, it has 1 O at 1.52 Å, 2 Zr at 2.15 to 2.26 Å and 1 Hf at 2.20 Å, where O had 2 Zr at 2.03 to 2.15 Å and 1 Hf at 2.15 Å, and lies 0.4 Å off the site, and one O atom has moved 0.9 Å towards the defect's site. At a charge of +2, with one unpaired electron and 66% of the atoms' spin on one N, it has 1 O at 1.38 Å and 2 Zr at 2.10 to 2.21 Å, where O had 2 Zr at 2.03 to 2.15 Å and 1 Hf at 2.15 Å (of which 1 Hf is now 3.29 Å away), and lies 1.0 Å off the site.", "The defect's own relaxation in HSE06 gained 0.11 eV at +5, 0.05 eV at +4, 0.03 eV at +3, 0.01 eV at +2, 0.01 eV at +1, 0.01 eV at 0 and 0.01 eV at −1.", "At a charge of 0 the defect can capture an electron from the conduction-band bottom, which frees 3.54 eV. The atoms then move, by 2.5 amu^½ Å in mass-weighted distance, and give 1.21 eV to phonons, so the emission peaks at 2.33 eV. Of that relaxation, 0.33 eV is the correction for the cell's size, mostly for the ions' polarisation beyond it. The motion and its forces are only those within the cell. By the forces that set off that motion, the phonons' mean energy is 54 meV, and so the Huang–Rhys factor is 22. That makes the band 0.60 eV wide at half its height in the cold, and 0.68 eV at 300 K. The two states' parabolas cross 1.1 eV up, which is the classical barrier to capture without light. Any error in HSE06's gap passes into these energies. Stiff modes rule the phonons' mean energy, so the Huang–Rhys factor is a lower bound. This hybrid's light, as it's calculated here, wasn't checked against measurement.", "That near the valence-band top, and at so high a charge, (+5/+4) may not lie in the gap at all, given the error of the correction for the cell's size. At a charge of +5 the correction for the cell's size is 1.9 eV. It takes the charge as a point, and hasn't been tested here at so high a charge, so what rests on that state is less sure than usual.", "The charges +2 and +1 are stable by 0.08 eV at most, which is within this method's error, so they may not all be stable. In the study in r²SCAN, the last hole at a charge of +5 is bound hardly more deeply, if at all, than one that traps itself in the perfect crystal, which gains 0.58 eV with its self-interaction avoided. So it may belong or pass to the host, and that charge may not be stable. HSE06 often makes so wide a gap too narrow, by a few tenths of an eV or, in the widest, by over 2 eV, so levels may lie further from one edge or both than is given, and one just inside the true gap may be missed."], "on DD-RSH-CAM": ["Our DFT code then relaxed the perfect cell and seven of the defect's structures in DD-RSH-CAM, on the same lattice. The perfect cell's atoms moved by up to 0.06 Å, which gained 0.25 eV, and the defect's structures were given the same moves beforehand. The valence-band top and the gap of 6.72 eV are DD-RSH-CAM's by our DFT code for the crystal's own cell, whose atoms were relaxed likewise, but on a k-mesh and with its symmetry kept. That widened the gap by 0.06 eV. DD-RSH-CAM's share of exact exchange falls from 100% at short range to 20% at long range, which is the inverse of the crystal's electronic permittivity, and is half way between at 0.3 Å. Where a band edge is made of d levels whose shell isn't full, DD-RSH-CAM's gap can be far too wide: by 1 to 3 eV in the monoxides from MnO to NiO (Liu et al., 2020, J. Phys.: Condens. Matter 32, 015502). In our tests it is 0.7 eV too wide in TiO₂, whose shell is empty, and in LiCoO₂, whose cobalt has no moment, it is 6.5 eV where HSE06 gives 4.2.", "At each structure's end our DFT code searched for a lower electronic state, with the net spin free. The atoms were held in that search, so it can miss a state that is lower only once they have moved. For the states that count it found none more than 0.03 eV lower.", "With r²SCAN, VASP also relaxed the states that are stable or nearly so in a larger supercell, of 192 atoms whose images lie 14.3 Å apart, and corrected them likewise. That changed their energies by +0.40 eV at +5, +0.15 eV at +4, +0.02 eV at +3, −0.04 eV at +2, −0.02 eV at +1, 0.00 eV at 0 and 0.00 eV at −1. DD-RSH-CAM wasn't run in that cell, and its energies at those charges are given the same changes. A still larger cell might move a level by up to as much again, either way. Any other charge takes the change of the nearest one that was repeated.", "As the Fermi level rises through the gap, the defect's charge goes from +5 to +4, then +3, then +2, then +1, then 0, then −1. (+5/+4) lies 0.75 eV above the valence-band top and 5.97 eV below the conduction-band bottom. (+4/+3) lies 1.68 eV above the valence-band top and 5.04 eV below the conduction-band bottom. (+3/+2) lies 2.32 eV above the valence-band top and 4.40 eV below the conduction-band bottom. (+2/+1) lies 2.47 eV above the valence-band top and 4.25 eV below the conduction-band bottom. (+1/0) lies 2.55 eV above the valence-band top and 4.17 eV below the conduction-band bottom. (0/−1) lies 2.92 eV above the valence-band top and 3.80 eV below the conduction-band bottom.", "At a charge of −1, it has 2 Zr at 1.99 to 2.05 Å and 1 Hf at 2.09 Å, where O had 2 Zr at 2.03 to 2.13 Å and 1 Hf at 2.16 Å. At a charge of 0, with one unpaired electron and 74% of the atoms' spin on one N, it has 2 Zr at 2.11 to 2.18 Å and 1 Hf at 2.20 Å, where O had 2 Zr at 2.03 to 2.13 Å and 1 Hf at 2.16 Å. At a charge of +1, it has 1 O at 1.50 Å, 2 Zr at 2.15 to 2.24 Å and 1 Hf at 2.22 Å, where O had 2 Zr at 2.03 to 2.13 Å and 1 Hf at 2.16 Å, and lies 0.4 Å off the site, and one O atom has moved 0.9 Å towards the defect's site. At a charge of +2, with one unpaired electron and 68% of the atoms' spin on one N, it has 1 O at 1.37 Å and 2 Zr at 2.10 to 2.20 Å, where O had 2 Zr at 2.03 to 2.13 Å and 1 Hf at 2.16 Å (of which 1 Hf is now 3.31 Å away), and lies 1.0 Å off the site.", "The defect's own relaxation in DD-RSH-CAM gained 0.36 eV at +5, 0.11 eV at +4, 0.08 eV at +3, 0.04 eV at +2, 0.03 eV at +1, 0.02 eV at 0 and 0.01 eV at −1.", "At a charge of 0 the defect can capture an electron from the conduction-band bottom, which frees 3.80 eV. The atoms then move, by 2.5 amu^½ Å in mass-weighted distance, and give 1.28 eV to phonons, so the emission peaks at 2.52 eV. Of that relaxation, 0.34 eV is the correction for the cell's size, mostly for the ions' polarisation beyond it. The motion and its forces are only those within the cell. By the forces that set off that motion, the phonons' mean energy is 55 meV, and so the Huang–Rhys factor is 23. That makes the band 0.63 eV wide at half its height in the cold, and 0.70 eV at 300 K. The two states' parabolas cross 1.2 eV up, which is the classical barrier to capture without light. Any error in DD-RSH-CAM's gap passes into these energies. Stiff modes rule the phonons' mean energy, so the Huang–Rhys factor is a lower bound. This hybrid's light, as it's calculated here, wasn't checked against measurement.", "At a charge of +5 the correction for the cell's size is 2.0 eV. It takes the charge as a point, and hasn't been tested here at so high a charge, so what rests on that state is less sure than usual.", "The charges +2 and +1 are stable by 0.08 eV at most, which is within this method's error, so they may not all be stable. In the study in r²SCAN, the last hole at a charge of +5 is bound hardly more deeply, if at all, than one that traps itself in the perfect crystal, which gains 0.58 eV with its self-interaction avoided. So it may belong or pass to the host, and that charge may not be stable."]}, "run_times": ["HSE06 single point, with a search for lower states, in our DFT code, 2 runs (96 atoms): 372 to 1,530 s each on 8 vCPUs (AMD EPYC, Intel Xeon).", "HSE06 relaxation, with a search for lower states, in our DFT code, 8 runs (96 atoms): 939 to 3,034 s each on 8 vCPUs (AMD EPYC, Intel Xeon).", "HSE06 band edges of the host in our DFT code (12 atoms): 17 s on 16 vCPUs (AMD EPYC).", "HSE06 relaxation of the host's own cell in our DFT code (12 atoms): 60 s on 8 vCPUs (Intel Xeon).", "HSE06 band edges of the host in our DFT code (12 atoms): 54 s on 8 vCPUs (Intel Xeon).", "DD-RSH-CAM single point, with a search for lower states, in our DFT code, 2 runs (96 atoms): 606 to 2,117 s each on 8 vCPUs (Intel Xeon).", "DD-RSH-CAM relaxation, with a search for lower states, in our DFT code, 8 runs (96 atoms): 1,633 to 4,353 s each on 8 vCPUs (AMD EPYC, Intel Xeon).", "DD-RSH-CAM band edges of the host in our DFT code (12 atoms): 31 s on 16 vCPUs (AMD EPYC).", "DD-RSH-CAM relaxation of the host's own cell in our DFT code (12 atoms): 119 s on 8 vCPUs (AMD EPYC).", "DD-RSH-CAM band edges of the host in our DFT code (12 atoms): 67 s on 8 vCPUs (AMD EPYC).", "HSE06 single point of a reference in our DFT code, 2 runs (2 atoms): 6 to 10 s each on 8 vCPUs (AMD EPYC).", "r²SCAN single point, with a search for lower states, in our DFT code, 8 runs (96 atoms): 84 to 456 s each on 8 vCPUs (AMD EPYC, Intel Xeon).", "r²SCAN single point of a reference in our DFT code, 2 runs (2 atoms): 3 to 9 s each on 8 vCPUs (AMD EPYC).", "G₀W₀ of the host in our DFT code (12 atoms): 27 s on 16 vCPUs (AMD EPYC).", "G₀W₀ of a doped supercell in our DFT code, 4 runs (96 atoms): 138 to 180 s each on 16 vCPUs (AMD EPYC)."]}